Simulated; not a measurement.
{"formula": "CaIr2Ga2", "space_group": "I4/mmm", "property": "optical response and colour of a metal", "method": {"name": "r²SCAN", "program": "dft", "known_error": "In our tests on 21 metals, its reflectance near 633 nm missed the measured one by 4 percentage points in the median, but by 19 to 28 in copper, TiN and AuAl₂, and in an earlier test by 38 in VN."}, "notes": ["The spectrum is that of independent particles, without local fields or spin–orbit coupling. The free electrons' damping isn't calculated, but taken as 0.1 eV. The transitions between bands are smeared by 0.1 eV, and their lifetimes, which would smooth peaks and dips, are left out.", "A reflectance is a flat surface's at normal incidence, and the colour is that of its mirror reflection in daylight. They and ε are means over polarisations. The film is free-standing and has that mean ε, and the sunlight is AM1.5G. The sphere is far smaller than the wavelength, and a value for a range is a mean over photon energy.", "The lowest plasmon is taken as the first energy at which ε₁ rises through zero with an ε₂ under 2, or under 5 if that zero is sharp. The strongest peak of energy loss can lie far higher. Over 8 eV ε₁ often grazes zero, so the plasmon can be many eV wide, and another zero could have counted. Its energy hasn't been tested against measurement."], "structure": {"cell": {"a": 4.266, "c": 9.958}, "sites": [["Ca", "2a", 0, 0, 0], ["Ir", "4d", 0, 0.5, 0.25], ["Ga", "4e", 0, 0, 0.3719]], "relaxed_in": "r²SCAN", "starting_structure": "a calculated one from the Alexandria database"}, "values": {"unscreened_plasma_energy_of_free_electrons_eV": 3.12, "least_unscreened_plasma_energy_over_polarisations_eV": 2.41, "polarisation_of_plasmon_and_onset": "across c", "lowest_plasmon_eV": 13.7, "interband_onset_eV": null, "reflectance_percent": {"450 nm": 49, "550 nm": 45, "633 nm": 55, "650 nm": 56}, "permittivity_at_633_nm": {"ε1": -1.2, "ε2": 17}, "interband_ε2": {"0.5 eV": 14, "0.75 eV": 14, "1 eV": 31, "1.25 eV": 49, "1.5 eV": 28, "2 eV": 16, "3 eV": 12, "5 eV": 6.9}, "plasmonic_quality_−ε1/ε2_at_633_nm": 0.07, "colour_CIELAB": {"L*": 75, "a*": 5, "b*": 0, "C*": 5}, "sunlight_absorbed_by_an_opaque_piece_percent": 45, "daylight_through_a_10_nm_film_percent": 28, "width_of_hyperbolic_range_eV": 0.0, "absorption_of_a_small_sphere_in_water_um2_per_um3": {"400 to 700 nm": 18, "700 to 1350 nm": 4.1}, "mean_interband_ε2_from_800_to_2500_nm": 29}, "ground_state": {"method": "r²SCAN", "program": "dft", "energy_above_hull_meV_per_atom": 0, "magnetic_order": "none"}, "notes_on_the_results": {"notes": ["The free electrons' plasma energy is 3.12 eV (3.4 across c and 2.4 along c). The plasmon is given for light polarised across c, where the crystal conducts best. That polarisation's ε₁ first rises through zero at 0.61 eV, but with an ε₂ of 13 that is too damped to count as a plasmon. The lowest zero that is sharp, or has little loss, is the plasmon at 13.70 eV.", "Up to 8 eV, the mean ε₂ of the transitions between bands has a local peak of 50 at 1.2 eV. For light polarised across c, the ε₂ of the transitions between bands is already over 1 at 0.3 eV, the lowest energy that is looked at, so no onset is given. A clear window, in which it stays under 1 just above the plasmon, is looked for only where the plasmon lies under 5 eV.", "At 633 nm, by axis, ε is 0.93 + 21i across c and −5.3 + 8.1i along c. Depending on the polarisation, it reflects 54% across c and 57% along c, a contrast of 3 points.", "Between 0.5 and 5 eV, a small sphere of it in water absorbs with its most prominent peak at 2.10 eV, where its cross-section for each volume is 19 μm² per μm³ and ε is −2.1 + 6.0i for the polarisation that absorbs most. By 5 eV that cross-section has risen further, to 64. The sphere's plasmon needs ε₁ near −3.5 and a small ε₂.", "From 2.37 eV to 5.23 eV, ε₁ is negative for one polarisation and positive for another, and that is the widest of several such stretches. But to count as hyperbolic it has to be larger in size than ε₂ in both, and no such range is 0.05 eV wide. Within that stretch it comes nearest at 3.41 eV, where ε is −3.3 + 9.9i across c and 2.5 + 7.6i along c."]}, "run_times": {"this_property": ["r²SCAN single point with independent-particle optics (5 atoms, 600 k-points, 79 bands, k·p interpolation between the k-points): 56 s on 4 vCPUs (Intel Xeon)."]}}